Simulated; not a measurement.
{"formula": "C4H12AuN", "space_group": "P4/nmm", "property": "spin–orbit splittings at the band edges", "method": {"name": "r²SCAN with spin–orbit coupling", "program": "dft", "known_error": "In our tests on 11 semiconductors with no atom heavier than tellurium, r²SCAN's split-off energies were typically 5% under the measured ones (in Carrier and Wei, arXiv:cond-mat/0403409), while its gaps are usually too narrow, and its spin splittings have had only one test against measurement (Sakano et al., arXiv:1205.3005)."}, "notes": ["The bands, and so the gap, were made self-consistent with spin–orbit coupling, with no atom moved.", "The crystal has an inversion, which with time reversal keeps every level twofold, so no band's spins are split.", "The remaining notes are on the crystal's structure and ground state.", "In a crystal of molecules, the gap in r²SCAN+rVV10 was typically 35 to 45% narrower than by G₀W₀ in our tests.", "With spin–orbit coupling a gap in r²SCAN+rVV10 is usually too narrow, so it needn't be nearer the real one than the gap without."], "structure": {"origin_choice": 2, "cell": {"a": 7.489, "c": 5.351}, "sites": [["N", "2a", 0.75, 0.25, 0], ["H", "8i", 0.25, 0.0297, 0.0411], ["H", "16k", 0.0918, 0.63, 0.7223], ["Au", "2c", 0.25, 0.25, 0.638], ["C", "8i", 0.25, 0.5879, 0.1623]], "relaxed_in": "r²SCAN+rVV10", "starting_structure": "a measured one from the Crystallography Open Database"}, "values": {"r²SCAN_gap_without_the_coupling_eV": 3.53, "r²SCAN_gap_with_the_coupling_eV": 3.42, "valence_top_at": "Z", "conduction_bottom_at": "Z", "valence_spin_splitting_meV": 0, "valence_spin_splitting_coefficient_α_eV_Å": 0, "conduction_spin_splitting_meV": 0, "conduction_spin_splitting_coefficient_α_eV_Å": 0}, "ground_state": {"method": "r²SCAN+rVV10", "program": "dft", "energy_above_hull_meV_per_atom": 198, "magnetic_order": "none"}, "notes_on_the_results": {"notes": ["Without the coupling, neither edge is a threefold level that lies clear of the other bands, so no split-off energy is given."]}, "run_times": {"this_property": ["r²SCAN single point (36 atoms, 45 k-points): 12 s on 4 vCPUs (Intel Xeon).", "r²SCAN single point (36 atoms, 175 k-points): 4 s on 16 vCPUs (AMD EPYC).", "r²SCAN single point with band energies, 2 runs (36 atoms, 45 k-points): 5 s (bands at 40 k-points) and 6 s (bands at 21 k-points) on 16 vCPUs.", "r²SCAN single point with band energies (36 atoms, 45 k-points, bands at 7 k-points): 16 s on 4 vCPUs (Intel Xeon).", "r²SCAN+SOC single point with band energies (36 atoms, 45 k-points, with a search for the band edges over many further k-points): 9 s on 16 vCPUs (Intel Xeon).", "Together these used 8.3 vCPU-minutes."]}}